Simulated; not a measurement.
{"defect": "a dangling bond on O, backed by one Al and one H", "passivant": "H", "place": "0.8 Å into the amorphous Al₂O₃ from interface 2, monolayer WSe₂ over amorphous Al₂O₃", "stack": "amorphous Al₂O₃ on monolayer WSe₂", "series": ["one dangling bond's passivants (at H218, a dangling bond on O, backed by one Al and one H) in a stack of amorphous Al₂O₃ on monolayer WSe₂, by the passivant", "H on the dangling bonds in a stack of amorphous Al₂O₃ on monolayer WSe₂"], "model": "The clean cell has 220 atoms and is 13.2 × 11.4 Å in the plane. It repeats 6 Å of monolayer WSe₂ and 13 Å of amorphous Al₂O₃, with no vacuum. The periodic stack alternates unstrained monolayer WSe₂ with amorphous Al₂O₃, whose outermost O atoms are 11 Å apart, across van der Waals gaps. The oxide's faces have 2.7 H atoms per nm², in six hydroxyl groups and one water molecule that is bound to Al. The oxide was melted and quenched alone, between flat walls, on the learned potential NEP89, and then annealed on the learned potential PET-MAD, while a restraint kept the film from polarising along the normal. This one was chosen from 8 that r²SCAN+rVV10 relaxed, by their energies, gaps, built-in fields and odd coordinations. r²SCAN+rVV10 aged it by keeping whichever of 126 local disturbances lowered it, and relaxed its atoms and its period. It is one model of many possible local structures.", "method": "Plane-wave PAW DFT in our DFT code, with waves that fade out about a cutoff of 510 eV and end at 561, the one k-point (¼, ¼, ¼) and 0.01 eV of Gaussian smearing. The meta-GGA r²SCAN and the screened hybrid HSE06 each relaxed all the atoms, at a fixed lattice. In this stack r²SCAN has rVV10 and HSE06 has D3(BJ), and the others have no dispersion. In the model that corrects for periodic images, the sheet has its bulk crystal's permittivities over one layer's spacing, and a further 0.6 Å of vacuum, with smoothed edges, parts it from the insulator on each side. That width was fitted to the far atoms' potentials in 58 charged states of such stacks with glasses, and in five with h-BN. The learned potential PET-MAD, which knows no charge, relaxed 10 starts of the bare defect and 14 with the passivant, and proposed their forms. Rough neutral single points, and then the relaxed states' orbitals, suggested which charges could be stable with the Fermi level between about -1.6 and 3.2 eV on HSE06's scale below. No charge past ±4 was tried, nor past ±2 in a cell that differs from the clean one only by an O atom or an added H. r²SCAN relaxed the likeliest forms, and any that were built by rule, with the charge 0 or −1 when bare and 0 with the passivant. In each charge that the passivated one held, it also relaxed any new form among the lowest two that another learned potential found from those forms and 32 or more distortions. For the bare neutral, HSE06 also had three starts with the O pushed 0.45 Å aside. HSE06 relaxed the lowest of them, and further starts. Each charge's lowest state was then solved again with a free spin and a search for lower electronic states. A charge counts only if it stays at the defect, and its periodic images are removed by this study's own solution of Komsa and Pasquarello's model for layered dielectrics. The single points are only of the charges that HSE06 holds. So small a cell can't show a shallow level. A layer's band edges are calculated apart, in the same functional on a k-mesh, and lined up by the potential at its inner atoms. They are the bulk material's, and lack a thin layer's confinement, though a monolayer's are those of the lone sheet. A crystal's have r²SCAN's shift from spin–orbit coupling, which nothing else has, and a glass's lie in the tails of its bands. No energy has vibrations or temperature.", "known_errors": "Against 10 measured activation energies of H₂'s reaction with dangling bonds and of the H's loss, with zero-point terms, HSE06 was 0.35 eV off on average (16% of their size). That missed our marks, but beat predicting no change between like cases. The others' mean misses were: HISS 0.36 eV (17%), r²SCAN 0.39 eV (18%). At the Si and Ge of a channel, its barriers counted from H₂ in the gas were on average 0.33 eV too low (21%), and its energies to free an H atom 0.48 eV too high (18%). Some of the measured barriers count from H₂ dissolved in the oxide, which could move that first error by 0.1 eV (6%) either way. Those are all in Si, SiGe, SiC or SiO₂, and no other material's, passivant's or step's energy was checked. r²SCAN's anharmonic X–H stretches were on average 2.6% from 12 measured ones, some of them on free surfaces. That failed our check, as it did no better between like cases than predicting no change. Against 10 measured levels of dangling bonds at Si and SiC under SiO₂, HSE06 was 0.58 eV off on average (28% of the gap). That failed our check, as it did no better between like cases than predicting no change. On Si its +1/0 levels were on average 0.31 eV too low (28%), and its 0/−1 levels 0.13 eV too high (12%). On SiC those of a C adatom over a second-layer C, which may not be the measured centre, were 2.01 eV too high (62%). Against 46 measured levels of main-group defects in bulk crystals, placed in the middle of such stacks' channels, HSE06 gave a value for 43, and was 0.13 eV off on average (7% of the gap). That missed our marks, but beat predicting no change between like cases. Against 24 measured levels of transition metals placed likewise, HSE06 was 0.18 eV off on average (13% of the gap). That passed our check. Against 9 measured levels in insulators, which are less surely assigned, HSE06 gave a value for 7, and was 0.54 eV off on average (8% of the insulator's calculated gap), mostly too low. That missed our marks, but beat predicting no change between like cases. Against 36 measured valence offsets at insulators, HSE06 was 0.73 eV off on average (36% of their size), mostly too low. That missed our marks, but beat predicting no change between like cases. HSE06's isotropic hyperfine couplings were a median of 22% from 9 measured ones. That missed our marks, but beat predicting no change between like cases. A 4×4 k-mesh moved r²SCAN's formation energies of seven defects by up to 0.03 eV (about 1%) in a stack on Si that is 12 Å wide, and a Si vacancy's by 0.18 eV (about 5%) in one of 11 Å. The search for forms had one round unless the method says two, and it can miss a lower one, above all in a glass. After one round, a harder search put some charge over 0.1 eV lower in r²SCAN in 18 of 70 random defects, by 0.55 eV on average (19% of those formation energies) and up to 1.3. After two, a third round did so in 8 of 50 others, by 0.47 eV on average (23% of those formation energies) and up to 1.0. A state with fewer than two unpaired electrons had our DFT code's light search for lower electronic states, and its standard one lowered none of 180 such states. In 139 defects, VASP's r²SCAN levels on the same structures differed by 0.02 eV on average (0.8% of the first layer's HSE06 gap). In 73 cases drawn at random, a wider search from another seed found a passivated form over 0.1 eV lower in r²SCAN for 21, by up to 3.44 eV (74% of its binding energy). In 69 cases, VASP's r²SCAN binding energy on the same structures differed by 0.03 eV on average (0.5%).", "notes": ["The passivated site is the clean stack's own, which was built round this H.", "In each charge the search preferred forms in which the passivant stays as a cap on that atom. One with other bonds can be lower.", "The lone interstitial: In HSE06's charge +1 it brings the new bond O197–H221. In HSE06's charge −1 it brings the new bonds Al52–O200, Al74–H221, Al88–O153, Al88–H221 and Al100–O211.", "Bare: None of the other charges that were tried gave HSE06 a deep level in that range. This cell can't show a shallow level.", "Bare: The defect may have further levels in its own layer's wider gap, since a charge whose orbital lies in the bands of monolayer WSe₂ can't be kept on it here.", "With the passivant: No other charge was run, as no form had an orbital at the defect that could take one in that range. This cell can't show a shallow level.", "With the passivant: The defect may have further levels in its own layer's wider gap, since a charge whose orbital lies in the bands of monolayer WSe₂ can't be kept on it here."], "conventions": "Edges, levels and orbitals count from each functional's own valence edge of monolayer WSe₂, where that layer comes nearest to the bare defect, though a lone interstitial inside that layer counts from the edge at its own place. A built-in field makes that edge vary with depth, which moves any energy that changes the charge. A binding energy is what it takes to remove the passivant, and a reaction energy is negative where passivation gives energy off. An energy at an edge or at mid-gap has the Fermi level there in monolayer WSe₂, and each defect in its lowest held charge. Atoms keep their numbers in the clean stack, added ones follow those, and z runs across the layers. Each near atom is at its periodic image nearest the defect, so a bond may cross the cell's edge. An IAO charge is an atom's charge in our DFT code's intrinsic atomic orbitals.", "band_edges_eV": {"HSE06": {"monolayer WSe₂": {"valence": 0.0, "conduction": 1.75}, "amorphous Al₂O₃": {"valence": -2.22, "conduction": 3.22}}, "HISS": {"monolayer WSe₂": {"valence": 0.0, "conduction": 1.82}, "amorphous Al₂O₃": {"valence": -2.81, "conduction": 3.7}}, "TASK": {"monolayer WSe₂": {"valence": 0.0, "conduction": 1.49}, "amorphous Al₂O₃": {"valence": -1.67, "conduction": 4.44}}, "r²SCAN": {"monolayer WSe₂": {"valence": 0.0, "conduction": 1.41}, "amorphous Al₂O₃": {"valence": -1.54, "conduction": 2.75}}}, "binding_energy_eV": {"against a free H atom": {"at the valence edge": {"HSE06": 4.19, "HISS": 4.19, "r²SCAN": 3.89}, "at mid-gap": {"HSE06": 3.32, "HISS": 3.28, "r²SCAN": 3.19}, "at the conduction edge": {"HSE06": 2.44, "HISS": 2.37, "r²SCAN": 2.48}}, "against interstitial H, as found at one place 4.8 Å into the amorphous Al₂O₃": {"at the valence edge, where HSE06 gives that the charge +1": {"HSE06": 1.15, "r²SCAN": 1.11}, "at mid-gap, where HSE06 gives that the charge +1": {"HSE06": 1.15, "r²SCAN": 1.11}, "at the conduction edge, where HSE06 gives that the charge −1": {"HSE06": 0.71, "r²SCAN": 0.83}}}, "reaction_energy_at_mid-gap_eV": {"exchanging atoms with H₂ molecules": {"HSE06": -1.05, "HISS": -1.02, "r²SCAN": -0.85}}, "effect on the gap of monolayer WSe₂": {"bare, it has the charge −1 across the gap, as a fixed charge or an ionised acceptor; with the passivant, it is neutral across the gap": ["HSE06", "HISS", "r²SCAN"]}, "lowest_held_charges_as_the_Fermi_level_rises_through_that_gap": {"bare": {"HSE06": ["−1"], "HISS": ["−1"], "TASK": ["−1"], "r²SCAN": ["−1"]}, "passivated": {"HSE06": ["0"], "HISS": ["0"], "r²SCAN": ["0"]}}, "charge_transition_levels_eV": {"bare": "No deep level was found.", "passivated": "No deep level was found."}, "agreement_of_the_functionals": {"spread_of_the_binding_energy_at_mid-gap": "0.13 eV, or 4% of HSE06's binding energy", "all_give_the_reaction_with_the_elements_one_sign": true, "all_give_one_effect_on_the_gap": true}, "bare_at_mid-gap_in_HSE06": [{"charge": "−1", "net_spin_moment_mu_B": 0, "atoms": [{"atom": "O162", "bonds_angstrom": {"H217": 0.964, "Al68": 1.748}, "bond_angles_degrees": [107.4], "iao_charge": -0.91, "iao_charge_in_the_clean_stack": -0.67}], "largest_move_of_a_host_atom_angstrom": {"within 5 Å": 0.36, "beyond": 0.07}, "included_correction_for_periodic_images_eV": 0.13}], "passivated_in_HSE06": [{"charge": "0", "net_spin_moment_mu_B": 0, "atoms": [{"atom": "O162", "bonds_angstrom": {"H218": 0.968, "H217": 1.009, "Al68": 1.893}, "bond_angles_degrees": [108.6, 110.9, 115.8], "iao_charge": -0.68, "iao_charge_in_the_clean_stack": -0.67}, {"atom": "H218", "bonds_angstrom": {"O162": 0.968}, "iao_charge": 0.36, "iao_charge_in_the_clean_stack": 0.39}], "distances_across_the_defect_angstrom": {"O162–H218": 0.97}, "largest_move_of_a_host_atom_angstrom": {"within 5 Å": 1.23, "beyond": 0.11}, "included_correction_for_periodic_images_eV": 0.0, "near_atoms_angstrom": {"H218": [0.1, -0.32, 0.35], "O162": [-0.1, 0.32, -0.35], "H217": [-1.1, 0.48, -0.36], "Al68": [0.54, -0.1, -2.08], "Se3": [0.85, -1.1, 2.28], "O187": [-0.67, -1.45, -2.18], "O195": [1.79, -1.44, -1.63], "O161": [-2.69, 0.93, -0.47], "O166": [-0.1, 1.65, -2.47], "Se5": [-0.82, 1.79, 2.28], "H219": [-2.51, 1.88, -0.3], "O122": [2.38, 1.74, -1.35], "Se31": [-2.45, -1.08, 2.26], "Al101": [0.49, -2.82, -2.2], "Al82": [1.19, 2.86, -1.97], "Se11": [2.48, 1.75, 2.22], "Al67": [-2.27, -1.31, -2.98], "O196": [1.22, -0.1, -3.86], "H220": [-1.52, 3.83, -0.5]}}], "hydrogen's_vibrations_in_r²SCAN": {"charge": "0", "stretches_with_only_that_bond's_atoms_moving_per_cm": [{"bond": "O162–H218", "length_angstrom": 0.973, "with_H": {"harmonic": 3524, "anharmonic_fundamental": 3271}, "with_D": {"harmonic": 2566, "anharmonic_fundamental": 2432}}], "harmonic_modes_of_its_H_with_all_other_atoms_held_per_cm": [578, 1093, 3422], "their_zero_point_energy_eV": {"H": 0.316, "D": 0.223}}, "higher_forms_with_the_passivant": {"charge 0": {"r²SCAN": [{"eV_higher": 0.03, "net_spin_moment_mu_B": 0}]}}, "run_times": ["r²SCAN relaxation in our DFT code, 35 runs (219 to 221 atoms): 133 to 722 s each on 16 vCPUs (AMD EPYC, Intel Xeon, Intel Xeon 6975P-C).", "search of the defect's forms with the learned potential PET-MAD, 4 runs (219 to 221 atoms): 194 to 378 s each on 16 vCPUs (AMD EPYC).", "r²SCAN single point with a search for lower states in our DFT code, 5 runs (219 to 221 atoms): 331 to 623 s each on 16 vCPUs (AMD EPYC, AMD EPYC 9755, Intel Xeon).", "r²SCAN rough single points on the proposed forms in our DFT code, 8 runs (219 to 221 atoms): 90 to 137 s each on 16 vCPUs (AMD EPYC, Intel Xeon).", "HSE06 relaxation in our DFT code (220 atoms): 34 s on one H200.", "HSE06 single point with a search for lower states in our DFT code, 3 runs (220 to 221 atoms): 37 to 45 s each on one H200.", "HSE06 relaxation in our DFT code, 7 runs (219 to 221 atoms): 355 to 2,624 s each on 16 vCPUs (AMD EPYC, Intel Xeon 6975P-C).", "HSE06 single point with a search for lower states in our DFT code, 2 runs (219 to 220 atoms): 1,076 to 2,244 s each on 32 vCPUs (AMD EPYC, Intel Xeon).", "HSE06 relaxation in our DFT code, 3 runs (219 atoms): 47 to 64 s each on one H100.", "HISS single point with a search for lower states in our DFT code, 2 runs (219 to 220 atoms): 943 to 986 s each on 32 vCPUs (AMD EPYC).", "HISS single point with a search for lower states in our DFT code (220 atoms): 72 s on one H100.", "TASK single point with a search for lower states in our DFT code, 2 runs (219 to 220 atoms): 304 to 440 s each on 16 vCPUs (AMD EPYC, Intel Xeon 6975P-C).", "relaxations with a learned potential, and not DFT, 5 runs (220 to 221 atoms): 8 to 18 s each on one shared H100.", "r²SCAN displacements of hydrogen in our DFT code (220 atoms): 558 s on 16 vCPUs (Intel Xeon 6975P-C)."]}